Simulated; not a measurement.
{"formula": "Zr5Mn", "space_group": "Cmmm", "property": "optical response and colour of a metal", "method": {"name": "r²SCAN", "program": "dft", "known_error": "In our tests on 21 metals, its reflectance near 633 nm missed the measured one by 4 percentage points in the median, but by 19 to 28 in copper, TiN and AuAl₂, and in an earlier test by 38 in VN."}, "notes": ["The spectrum is that of independent particles, without local fields or spin–orbit coupling. The free electrons' damping isn't calculated, but taken as 0.1 eV. The transitions between bands are smeared by 0.1 eV, and their lifetimes, which would smooth peaks and dips, are left out.", "A reflectance is a flat surface's at normal incidence, and the colour is that of its mirror reflection in daylight. They and ε are means over polarisations. The film is free-standing and has that mean ε, and the sunlight is AM1.5G. The sphere is far smaller than the wavelength, and a value for a range is a mean over photon energy.", "The lowest plasmon is taken as the first energy at which ε₁ rises through zero with an ε₂ under 2, or under 5 if that zero is sharp. The strongest peak of energy loss can lie far higher. Over 8 eV ε₁ often grazes zero, so the plasmon can be many eV wide, and another zero could have counted. Its energy hasn't been tested against measurement."], "values": {"unscreened_plasma_energy_of_free_electrons_eV": 3.52, "least_unscreened_plasma_energy_over_polarisations_eV": 3.08, "polarisation_of_plasmon_and_onset": "along c", "lowest_plasmon_eV": 9.88, "interband_onset_eV": null, "reflectance_percent": {"450 nm": 59, "550 nm": 58, "633 nm": 58, "650 nm": 58}, "permittivity_at_633_nm": {"ε1": 2.2, "ε2": 27}, "interband_ε2": {"0.5 eV": 77, "0.75 eV": 49, "1 eV": 36, "1.25 eV": 35, "1.5 eV": 31, "2 eV": 27, "3 eV": 20, "5 eV": 8.6}, "colour_CIELAB": {"L*": 81, "a*": 0, "b*": -1, "C*": 1}, "sunlight_absorbed_by_an_opaque_piece_percent": 40, "daylight_through_a_10_nm_film_percent": 16, "width_of_hyperbolic_range_eV": 0.0, "absorption_of_a_small_sphere_in_water_um2_per_um3": {"400 to 700 nm": 11, "700 to 1350 nm": 4.2}, "mean_interband_ε2_from_800_to_2500_nm": 42}, "structure": {"cell": {"a": 4.963, "b": 15.427, "c": 3.3}, "sites": [["Zr", "2a", 0, 0, 0], ["Zr", "4i", 0, 0.3696, 0], ["Zr", "4j", 0, 0.1839, 0.5], ["Mn", "2c", 0.5, 0, 0.5]], "relaxed_in": "r²SCAN", "starting_structure": "a calculated one from the Alexandria database"}, "ground_state": {"method": "r²SCAN", "program": "dft", "energy_above_hull_meV_per_atom": 114, "magnetic_order": "none"}, "notes_on_the_results": {"notes": ["The free electrons' plasma energy is 3.52 eV (3.4 along a, 3.1 along b and 4.0 along c). The plasmon is given for light polarised along c, where the crystal conducts best. That polarisation's ε₁ first rises through zero at 0.95 eV, but with an ε₂ of 33 that is too damped to count as a plasmon. The lowest zero that is sharp, or has little loss, is the plasmon at 9.88 eV.", "For light polarised along c, the ε₂ of the transitions between bands is already over 1 at 0.3 eV, the lowest energy that is looked at, so no onset is given. A clear window, in which it stays under 1 just above the plasmon, is looked for only where the plasmon lies under 5 eV.", "At 633 nm, by axis, ε is −1.4 + 27i along a, 3.9 + 27i along b and 4.1 + 28i along c. Depending on the polarisation, it reflects 59% along a, 57% along b and 57% along c, a contrast of 3 points by the unrounded values.", "The absorption of a small sphere of it in water has no strong, clear peak between 0.5 and 5 eV, but rises to 61 μm² per μm³ by 5 eV. The sphere's plasmon needs ε₁ near −3.5 and a small ε₂.", "From 1.17 eV to 2.59 eV, ε₁ is negative for one polarisation and positive for another, and that is the widest of several such stretches. But to count as hyperbolic it has to be larger in size than ε₂ in both, and no such range is 0.05 eV wide. Within that stretch it comes nearest at 1.40 eV, where ε is −4.4 + 37i along a, 9.3 + 27i along b and 4.1 + 35i along c."]}, "run_times": {"this_property": ["r²SCAN single point with independent-particle optics (6 atoms, 432 k-points, 216-point k-mesh for the optics, 106 bands, k·p interpolation between the k-points): 64 s on 4 vCPUs (Intel Xeon)."]}}